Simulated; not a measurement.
{"formula": "Hf4Ir2Cu3", "space_group": "P-3m1", "property": "orbital make-up of the electronic states", "method": {"name": "r²SCAN, with Löwdin's projections of the states", "program": "our DFT code", "known_error": "In our tests on 61 crystals, our DFT code and VASP agreed within 0.05 eV on a centre and 1 point on a share nine times in ten, but another choice of orbitals often changes a share by 10 to 60% of itself, and typically moves a centre by 0.1 eV, or by 0.3 for an early metal's d and 0.7 for a metal's p."}, "notes": ["Our DFT code projects the states on free atoms' orbitals, made orthogonal by Löwdin's method, and our own script averages over energy, so counts and shares are approximate.", "A shell's centre is the mean energy of the middle 80% of its filled states, over all its element's atoms, and its marks are the means around their 10% and 90% points. Its count includes its share of the bonds, so a formally empty shell has one too.", "Energies are from the Fermi level, and states are counted down to −12 eV, or −17 for Hf 5d. A shell may have gaps between its marks, so its centre is a mean and needn't be a level. Weight in a distant band can pull a mark far out, and the centre too.", "Densities of states are of both spins, and are converged to about 5%, except beside narrow peaks and in dips. Those at the Fermi level are averaged over about 0.1 eV, so beside a steep edge they take in its tail.", "The rest of the states lies in shells that aren't named, such as most elements' outer s, or in no orbital, as between the atoms. Most metals' empty p shells aren't projected on, so their neighbours' counts and shares take in part of that weight.", "These states are calculated without spin–orbit coupling, which would split Hf 5d and Ir 5d."], "values": {"filled_shells": {"Hf 5d": {"electrons_per_atom": 3.1, "centre_eV": -2.89, "lower_mark_eV": -5.3, "upper_mark_eV": -0.4}, "Ir 5d": {"electrons_per_atom": 8.0, "centre_eV": -3.62, "lower_mark_eV": -5.0, "upper_mark_eV": -2.0}, "Cu 3d": {"electrons_per_atom": 9.7, "centre_eV": -3.28, "lower_mark_eV": -4.4, "upper_mark_eV": -2.2}}, "states_at_the_fermi_level_per_eV_per_atom": 0.53, "mean_states_per_eV_per_atom_in_ranges_from_the_fermi_level": {"−1.5 to 0 eV": 0.53, "−0.3 to 0 eV": 0.59, "0 to 0.3 eV": 0.54, "0 to 1.5 eV": 0.63}, "shares_at_the_fermi_level_percent": {"Hf 5d": 58, "Ir 5d": 9, "Cu 3d": 7, "the rest": 26}, "states_at_the_fermi_level_per_eV_per_atom_of_its_element": {"Hf 5d": 0.69, "Ir 5d": 0.22, "Cu 3d": 0.11}}, "structure": {"cell": {"a": 4.412, "c": 9.062}, "sites": [["Hf", "2c", 0, 0, 0.3368], ["Hf", "2d", "1/3", "2/3", 0.113], ["Ir", "2d", "1/3", "2/3", 0.8098], ["Cu", "1a", 0, 0, 0], ["Cu", "2d", "1/3", "2/3", 0.5075]], "relaxed_in": "r²SCAN", "starting_structure": "a calculated one from the Alexandria database"}, "ground_state": {"method": "r²SCAN", "program": "our DFT code", "energy_above_hull_meV_per_atom": 105, "magnetic_order": "none"}, "notes_on_the_results": {"notes": ["Within 1.5 eV of the Fermi level the density of states, per eV and atom and averaged over about 0.1 eV, is highest (0.87) at the upper end of that range. Within 1.5 eV of the Fermi level it is lowest (0.41) at −1.35 eV."]}, "run_times": {"this_property": ["Our DFT code, r²SCAN single point with density of states (9 atoms, 324 k-points, 2,312-point k-mesh for the density of states): 38 s on 16 vCPUs (Intel Xeon)."]}}